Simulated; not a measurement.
{"series": "direct exchange between the top two layers, as the crystal changes (dopant: Sn; face: (001)-2×1; cover: Cl)", "what_changes": "the crystal", "about": "These values are gathered from the members' own records, and the series may have further members that aren't given here. A pair of members is compared in the methods that have both. The methods disagree on it if two put it in opposite orders, each by more than any stated margin, and it's otherwise too close to tell if one is within that margin. Signs are counted likewise. A percentage is null where the mean size is within the margin. Agreement between methods doesn't show that they're right.", "quantities": [{"quantity": "the barrier from the lowest earlier minimum on the surface to the saddle, in eV", "methods_and_checks": ["Plane-wave PAW DFT on slabs in the DFT code, with no zero-point terms. A learned potential proposed the structures, r²SCAN+rVV10 converged them, and any other method is a single point on those. This sort of step hasn't been checked against measurements. Where 17 of our saddles' energies from the gas were set against experiments, mostly for small molecules on silicon and metals, r²SCAN+rVV10 was off by 0.38 eV on average (70% of their mean size), and too low in 16. On the same structures the error was 0.30 eV (55%) in rev-vdW-DF2, 0.28 eV (51%) in RPBE. RPBE has no dispersion term, so can put a state that dispersion binds, as it does a large adsorbed molecule, far too high. The methods' agreement is therefore also counted without it."], "members": [{"member": "Ge", "note": "Its own record lists a doubt. The program warned of one of its states in HSE06-D3(BJ).", "r²SCAN+rVV10": 2.27, "HSE06-D3(BJ)": 2.54, "rev-vdW-DF2": 1.48, "RPBE": 1.65}, {"member": "Si", "r²SCAN+rVV10": 2.91, "HSE06-D3(BJ)": 3.03, "rev-vdW-DF2": 2.64, "RPBE": 2.97}], "agreement": {"margin": 0.03, "all methods but RPBE": {"on_each_member's_sign": {"agree": 2, "disagree": 0}, "on_each_pair's_order": {"agree": 1, "disagree": 0}}, "all methods": {"on_each_member's_sign": {"agree": 2, "disagree": 0}, "on_each_pair's_order": {"agree": 1, "disagree": 0}}, "HSE06-D3(BJ) against r²SCAN+rVV10": {"on_each_member's_sign": {"agree": 2, "disagree": 0}, "on_each_pair's_order": {"agree": 1, "disagree": 0}, "mean_difference": 0.195, "mean_absolute_difference_as_percent_of_the_mean_size": 7.5, "mean_absolute_difference_in_changes_between_members_as_percent_of_their_mean_size": 23.4}, "rev-vdW-DF2 against r²SCAN+rVV10": {"on_each_member's_sign": {"agree": 2, "disagree": 0}, "on_each_pair's_order": {"agree": 1, "disagree": 0}, "mean_difference": -0.53, "mean_absolute_difference_as_percent_of_the_mean_size": 20.5, "mean_absolute_difference_in_changes_between_members_as_percent_of_their_mean_size": 81.2}, "RPBE against r²SCAN+rVV10": {"on_each_member's_sign": {"agree": 2, "disagree": 0}, "on_each_pair's_order": {"agree": 1, "disagree": 0}, "mean_difference": -0.28, "mean_absolute_difference_as_percent_of_the_mean_size": 13.1, "mean_absolute_difference_in_changes_between_members_as_percent_of_their_mean_size": 106.2}}}, {"quantity": "the largest rise on the whole way from the reactants to the products, any desorption included, in eV", "methods_and_checks": ["Plane-wave PAW DFT on slabs in the DFT code, with no zero-point terms. A learned potential proposed the structures, r²SCAN+rVV10 converged them, and any other method is a single point on those. This sort of step hasn't been checked against measurements. Where 17 of our saddles' energies from the gas were set against experiments, mostly for small molecules on silicon and metals, r²SCAN+rVV10 was off by 0.38 eV on average (70% of their mean size), and too low in 16. On the same structures the error was 0.30 eV (55%) in rev-vdW-DF2, 0.28 eV (51%) in RPBE. RPBE has no dispersion term, so can put a state that dispersion binds, as it does a large adsorbed molecule, far too high. The methods' agreement is therefore also counted without it."], "members": [{"member": "Ge", "note": "Its own record lists a doubt. The program warned of one of its states in HSE06-D3(BJ).", "r²SCAN+rVV10": 2.27, "HSE06-D3(BJ)": 2.54, "rev-vdW-DF2": 1.48, "RPBE": 1.65}, {"member": "Si", "r²SCAN+rVV10": 2.91, "HSE06-D3(BJ)": 3.03, "rev-vdW-DF2": 2.64, "RPBE": 2.97}], "agreement": {"margin": 0.03, "all methods but RPBE": {"on_each_member's_sign": {"agree": 2, "disagree": 0}, "on_each_pair's_order": {"agree": 1, "disagree": 0}}, "all methods": {"on_each_member's_sign": {"agree": 2, "disagree": 0}, "on_each_pair's_order": {"agree": 1, "disagree": 0}}, "HSE06-D3(BJ) against r²SCAN+rVV10": {"on_each_member's_sign": {"agree": 2, "disagree": 0}, "on_each_pair's_order": {"agree": 1, "disagree": 0}, "mean_difference": 0.195, "mean_absolute_difference_as_percent_of_the_mean_size": 7.5, "mean_absolute_difference_in_changes_between_members_as_percent_of_their_mean_size": 23.4}, "rev-vdW-DF2 against r²SCAN+rVV10": {"on_each_member's_sign": {"agree": 2, "disagree": 0}, "on_each_pair's_order": {"agree": 1, "disagree": 0}, "mean_difference": -0.53, "mean_absolute_difference_as_percent_of_the_mean_size": 20.5, "mean_absolute_difference_in_changes_between_members_as_percent_of_their_mean_size": 81.2}, "RPBE against r²SCAN+rVV10": {"on_each_member's_sign": {"agree": 2, "disagree": 0}, "on_each_pair's_order": {"agree": 1, "disagree": 0}, "mean_difference": -0.28, "mean_absolute_difference_as_percent_of_the_mean_size": 13.1, "mean_absolute_difference_in_changes_between_members_as_percent_of_their_mean_size": 106.2}}}, {"quantity": "the reaction energy, in eV", "methods_and_checks": ["Plane-wave PAW DFT on slabs in the DFT code, with no zero-point terms. A learned potential proposed the structures, r²SCAN+rVV10 converged them, and any other method is a single point on those. This sort of step hasn't been checked against measurements. Where 17 of our saddles' energies from the gas were set against experiments, mostly for small molecules on silicon and metals, r²SCAN+rVV10 was off by 0.38 eV on average (70% of their mean size), and too low in 16. On the same structures the error was 0.30 eV (55%) in rev-vdW-DF2, 0.28 eV (51%) in RPBE. RPBE has no dispersion term, so can put a state that dispersion binds, as it does a large adsorbed molecule, far too high. The methods' agreement is therefore also counted without it."], "members": [{"member": "Ge", "note": "Its own record lists a doubt.", "r²SCAN+rVV10": -0.23, "HSE06-D3(BJ)": -0.2, "rev-vdW-DF2": -0.21, "RPBE": -0.25}, {"member": "Si", "r²SCAN+rVV10": 0.0, "HSE06-D3(BJ)": 0.03, "rev-vdW-DF2": -0.01, "RPBE": -0.07}], "agreement": {"margin": 0.03, "all methods but RPBE": {"on_each_member's_sign": {"agree": 1, "disagree": 0, "too_close_to_tell": 1}, "on_each_pair's_order": {"agree": 1, "disagree": 0}}, "all methods": {"on_each_member's_sign": {"agree": 1, "disagree": 0, "too_close_to_tell": 1}, "on_each_pair's_order": {"agree": 1, "disagree": 0}}, "HSE06-D3(BJ) against r²SCAN+rVV10": {"on_each_member's_sign": {"agree": 1, "disagree": 0, "too_close_to_tell": 1}, "on_each_pair's_order": {"agree": 1, "disagree": 0}, "mean_difference": 0.03, "mean_absolute_difference_as_percent_of_the_mean_size": 26.1, "mean_absolute_difference_in_changes_between_members_as_percent_of_their_mean_size": 0.0}, "rev-vdW-DF2 against r²SCAN+rVV10": {"on_each_member's_sign": {"agree": 1, "disagree": 0, "too_close_to_tell": 1}, "on_each_pair's_order": {"agree": 1, "disagree": 0}, "mean_difference": 0.005, "mean_absolute_difference_as_percent_of_the_mean_size": 13.0, "mean_absolute_difference_in_changes_between_members_as_percent_of_their_mean_size": 13.0}, "RPBE against r²SCAN+rVV10": {"on_each_member's_sign": {"agree": 1, "disagree": 0, "too_close_to_tell": 1}, "on_each_pair's_order": {"agree": 1, "disagree": 0}, "mean_difference": -0.045, "mean_absolute_difference_as_percent_of_the_mean_size": 39.1, "mean_absolute_difference_in_changes_between_members_as_percent_of_their_mean_size": 21.7}}}]}